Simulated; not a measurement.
{"formula": "Ba2CaAg2S4", "space_group": "C2/m", "property": "spin–orbit splittings at the band edges", "method": {"name": "r²SCAN with spin–orbit coupling", "program": "dft", "known_error": "In our tests on 11 semiconductors with no atom heavier than tellurium, r²SCAN's split-off energies were typically 5% under the measured ones (in Carrier and Wei, arXiv:cond-mat/0403409), while its gaps are usually too narrow, and its spin splittings have had only one test against measurement (Sakano et al., arXiv:1205.3005)."}, "notes": ["The bands, and so the gap, were made self-consistent with spin–orbit coupling, with no atom moved.", "The crystal has an inversion, which with time reversal keeps every level twofold, so no band's spins are split.", "The remaining notes are on the crystal's structure and ground state.", "r²SCAN+rVV10 puts Cu's and Ag's filled d levels too high, so such a compound's gap is typically 0.6 to 1.1 eV too narrow, and can close."], "structure": {"cell": {"a": 15.235, "b": 4.078, "c": 7.508, "beta": 110.78}, "sites": [["Ag", "4i", 0.3194, 0, 0.0029], ["Ba", "4i", 0.1305, 0, 0.566], ["Ca", "2a", 0, 0, 0], ["S", "4i", 0.206, 0, 0.2236], ["S", "4i", 0.4834, 0, 0.2521]], "relaxed_in": "r²SCAN+rVV10", "starting_structure": "a calculated one from the Alexandria database"}, "values": {"r²SCAN_gap_without_the_coupling_eV": 1.89, "r²SCAN_gap_with_the_coupling_eV": 1.88, "valence_top_at": "Γ", "conduction_bottom_at": "Γ", "valence_spin_splitting_meV": 0, "valence_spin_splitting_coefficient_α_eV_Å": 0, "conduction_spin_splitting_meV": 0, "conduction_spin_splitting_coefficient_α_eV_Å": 0}, "ground_state": {"method": "r²SCAN+rVV10", "program": "dft", "energy_above_hull_meV_per_atom": 29, "magnetic_order": "none"}, "notes_on_the_results": {"notes": ["Without the coupling, neither edge is a threefold level that lies clear of the other bands, so no split-off energy is given."]}, "run_times": {"this_property": ["r²SCAN single point, 2 runs (9 atoms): 7 s (48 k-points) and 14 s (200 k-points) on 4 vCPUs (AMD EPYC).", "r²SCAN single point with band energies, 2 runs (9 atoms, 48 k-points): 10 s (bands at 5 k-points) and 18 s (bands at 86 k-points) on 4 vCPUs (AMD EPYC).", "r²SCAN+SOC single point with band energies (9 atoms, 48 k-points, with a search for the band edges over many further k-points): 13 s on 16 vCPUs (AMD EPYC).", "Together these used 6.7 vCPU-minutes."]}}